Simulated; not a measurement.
{"property": "binding energies and charge levels of a defect pair", "host": "cubic BN", "formula": "BN", "space_group": "F-43m", "defect": "O on a site of N next to O on a site of N", "symbol": "O_N–O_N", "method": "The defects' values and the gaps are calculated by DFT, and not measured. The main ones are the hybrid HSE06's, with PBE0's and r²SCAN's beside them where those were obtained. The program is the DFT code, a plane-wave PAW code, at 420 eV, with one mean-value k-point in each supercell. In every functional the cell is held at r²SCAN's lattice, and the host's sites and the distances between them are r²SCAN's. At each charge r²SCAN relaxed many starts in the small cell (sites, bonds made or broken, spins and random moves), and the best of those in the main cell. HSE06 then relaxed the best few at the charges that might be stable, with further starts where a carrier might settle on one atom. PBE0, whose gap is wider, relaxed HSE06's lowest states again. Charged cells have Kumagai and Oba's correction (Phys. Rev. B 89, 195205), by our own code, with the static permittivity. Band edges are the perfect crystal's in the same functional, a hybrid's from a coarse mesh plus r²SCAN's change to a fine one, and they aren't shifted to the measured gap. As a check of the size, r²SCAN's lowest structures were relaxed again in the large cell. There is no spin–orbit coupling, dispersion term or vibrational energy. Each run's spin is collinear and fixed. Open shells with no net spin were tried only on dangling bonds in a covalent crystal, or where some moments had turned over by themselves. Holes on separate anions were mostly tried only with parallel spins, so their net spin is undecided.", "known_error": "Against 60 measured levels of pairs, most of them in Si and none a deep one in an oxide, this method's HSE06 missed by 0.09 eV on average and by at most 0.42, so close levels or spins may be in the wrong order, and 14 of the 60 came out metastable or at or beyond a band's edge. Against 18 measured binding energies HSE06 missed by 0.21 eV on average and by at most 0.74, nearly always binding too strongly. Other functionals' values weren't checked against measurements. Levels in wide-gap oxides and nitrides are probably less sure, since they move with the share of exact exchange. The large cell moved about 95% of r²SCAN's levels and bindings by 0.09 eV or less, though it tends to move a layered host's further. Searching 61 defects again, with three times the random moves, found a lower state in HSE06 for 5 of them, by 0.2 to 0.5 eV, and at 7 of 183 stable charges.", "definitions": "The two parts are nearest neighbours of their kinds of site, and an interstitial lies beside its partner or on an atom beside it. A binding energy is the separate parts' energy less the pair's, so it's positive where they attract. At a fixed charge the parts share it in the cheapest way that their counted states allow, which may leave a hole (h⁺) or an electron (e⁻) to the crystal. At a given Fermi level each has its own stable charge, and electrons come and go at that level. A neutral defect is the lowest of its neutral state and its charged ones with their carriers given to the crystal, at the band's edge or self-trapped. Each charge has the lowest sites, shape and spin that were found for it, so a level may join states on unlike sites. Levels are thermodynamic. Stable charges, structures and unlabelled values are HSE06's. A level at or just beyond an edge is of a localised state, and may lie inside the real gap, above all where HSE06's is too narrow. Another functional's values are for the same charges, from its own valence band, and may lie outside its own gap. They're left out where no such state was obtained in it, or its lowest isn't counted. A state isn't counted if a carrier has over 30% of its weight spread on the far half of the atoms, so shallow, hydrogen-like levels are missing, and such a donor or acceptor shows as charged across the gap. Nor is one in which the host breaks down at an extreme charge, by joining its anions with more holes than the parts bring or by further atoms leaving their sites, though most that have a milder charge's shape do count, as do most pairs with v_O at +2. Such states weren't searched in full. A state's energy is its cell's less the perfect cell's, with its electrons exchanged at the valence band's top and no reservoir for its atoms. Its nearest atoms are in Å from its middle. An atom's moment is the spin in its share of the cell, which can be a neighbour's dangling bond's. A small v is a vacancy.", "notes_with_values_in_HSE06_unless_they_name_another_method": [], "band_gap_eV": {"HSE06": 5.79, "PBE0": 6.56, "r2SCAN": 5.0}, "binding_energies": {"at_fixed_charge": [{"reaction": "O_N(+1) + O_N(+1) → O_N–O_N(+2)", "binding_eV": {"HSE06": -0.75, "PBE0": -0.75, "r2SCAN": -0.74, "r2SCAN_in_the_large_cell": -0.74}}, {"reaction": "O_N(-1) + O_N(+1) → O_N–O_N(0)", "binding_eV": {"HSE06": 2.05, "PBE0": 2.05, "r2SCAN": 1.93, "r2SCAN_in_the_large_cell": 1.97}}], "by_fermi_level_in_HSE06": [{"fermi_level": "the valence band's top", "reaction": "O_N(+1) + O_N(+1) → O_N–O_N(+2)", "binding_eV": {"HSE06": -0.75}}, {"fermi_level": "mid-gap", "reaction": "O_N(+1) + O_N(+1) → O_N–O_N(+2)", "binding_eV": {"HSE06": -0.75}}, {"fermi_level": "the conduction band's bottom", "reaction": "O_N(-1) + O_N(-1) → O_N–O_N(0) + 2 e⁻", "binding_eV": {"HSE06": 1.29}}], "between_neutral_defects_in_HSE06": {"binding_eV": {"HSE06": 2.07}, "with_their_carriers_in_the_crystal": []}, "further_apart_in_r2SCAN": {"charge": 2, "about": "Some pairings beyond nearest neighbours, on the nearest pair's kinds of site, each relaxed once at its spin, with no search. A negative energy means that it's bound more strongly.", "pairings": [{"sites_apart_Å": 3.61, "energy_above_the_nearest_pair_eV": {"r2SCAN": -0.21}}]}}, "stable_charges_in_HSE06": [2, 0], "charge_transition_levels": [{"transition": "(+2/0)", "above_valence_band_eV": {"HSE06": 4.01, "PBE0": 4.39, "r2SCAN": 3.49, "r2SCAN_in_the_large_cell": 3.47}, "below_conduction_band_in_HSE06_eV": 1.78}], "levels_of_metastable_charges_between": [{"transition": "(+2/+1)", "above_valence_band_eV": {"HSE06": 4.76, "r2SCAN": 4.14}, "below_conduction_band_in_HSE06_eV": 1.04}, {"transition": "(+1/0)", "above_valence_band_eV": {"HSE06": 3.27, "r2SCAN": 2.84}, "below_conduction_band_in_HSE06_eV": 2.53}], "parts_alone": {"O_N": {"stable_charges_in_HSE06": [1, -1], "charge_transition_levels": [{"transition": "(+1/-1)", "above_valence_band_eV": {"HSE06": 5.41, "PBE0": 5.8, "r2SCAN": 4.83, "r2SCAN_in_the_large_cell": 4.83}, "below_conduction_band_in_HSE06_eV": 0.38}], "levels_of_metastable_charges_between": [{"transition": "(+1/0)", "above_valence_band_eV": {"HSE06": 5.42, "PBE0": 5.82, "r2SCAN": 4.78, "r2SCAN_in_the_large_cell": 4.78}, "below_conduction_band_in_HSE06_eV": 0.37}, {"transition": "(0/-1)", "above_valence_band_eV": {"HSE06": 5.4, "PBE0": 5.77, "r2SCAN": 4.87, "r2SCAN_in_the_large_cell": 4.88}, "below_conduction_band_in_HSE06_eV": 0.39}]}}, "states": [{"method": "HSE06", "charge": 2, "stable_for_fermi_levels_eV": [0.0, 4.01], "net_spin_μB": 0, "structure": "One O lies on a 4-fold site of N, with 4 B at 1.57 to 1.69 Å. One O lies on a 4-fold site of N, with 4 B at 1.57 to 1.69 Å. Those two atoms are 2.49 Å apart.", "energy_eV": {"HSE06": -366.812}, "of_which_Kumagai_Oba_correction_eV": 0.997, "nearest_atoms": ["O 0.00 -0.88 0.88", "O 0.00 0.88 -0.88", "B 0.96 0.00 0.00", "B -0.96 -1.86 -0.05", "B -0.96 -0.05 -1.86", "B -0.96 0.05 1.86", "B -0.96 1.86 0.05", "B 0.96 1.87 -1.87", "B 0.96 -1.87 1.87"]}, {"method": "HSE06", "charge": 1, "stable_for_fermi_levels_eV": null, "net_spin_μB": 1, "structure": "One O lies on a 4-fold site of N, with 3 B at 1.55 Å. One O lies on a 4-fold site of N, with 3 B at 1.50 to 1.53 Å. Those two atoms are 2.53 Å apart. Its largest moments, in μB, are 0.36 on B, 0.20 on B and 0.12 on O.", "energy_eV": {"HSE06": -362.054}, "of_which_Kumagai_Oba_correction_eV": 0.248}, {"method": "HSE06", "charge": 0, "stable_for_fermi_levels_eV": [4.01, 5.79], "net_spin_μB": 0, "structure": "One O lies on a 4-fold site of N, with 3 B at 1.53 to 1.54 Å. One O lies 0.48 Å from a 4-fold site of N, with 3 B at 1.47 to 1.49 Å. Those two atoms are 2.40 Å apart. Of the host's other atoms, these have drawn together: B–B from 2.55 to 1.73 Å.", "energy_eV": {"HSE06": -358.788}, "of_which_Kumagai_Oba_correction_eV": 0, "nearest_atoms": ["O 0.11 0.85 -0.85", "O -0.11 -0.85 0.85", "B -0.75 -1.94 0.11", "B -0.75 -0.11 1.94", "B 1.36 -0.69 0.69", "B 1.12 1.66 -1.66", "B -0.71 1.68 0.15", "B -0.71 -0.15 -1.68"]}, {"method": "HSE06", "charge": -2, "stable_for_fermi_levels_eV": null, "net_spin_μB": 0, "structure": "One O lies 0.49 Å from a 4-fold site of N, with 3 B at 1.47 to 1.48 Å. One O lies on a 4-fold site of N, with 2 B at 1.41 to 1.42 Å. Those two atoms are 2.42 Å apart. Of the host's other atoms, these have drawn together: B–B from 2.55 to 1.74 Å and B–B from 2.55 to 1.64 Å. Of the host's other atoms, these have drawn apart: B–N from 1.56 to 2.21 Å.", "energy_eV": {"HSE06": -346.027}, "of_which_Kumagai_Oba_correction_eV": 0.92}], "search": {"charges_tried": [-2, -1, 0, 1, 2, 3, 4], "r2SCAN_relaxations_in_the_small_cell": 321, "r2SCAN_relaxations_in_the_main_cell": 30, "HSE06_relaxations": 6}, "host_crystal": {"lattice": "relaxed in r²SCAN", "primitive_cell_Å": ["1.8048 -1.8048 0.0000", "-1.8048 0.0000 -1.8048", "1.8048 1.8048 0.0000"], "atoms_Å": ["B 0.0000 0.0000 0.0000", "N 0.9024 -0.9024 -0.9024"], "static_permittivity_in_r2SCAN_xx_yy_zz": [6.9, 6.9, 6.9], "supercells": {"small": {"atoms": 96, "nearest_image_Å": 8.8}, "main": {"atoms": 216, "nearest_image_Å": 10.8, "matrix": [[-3, 0, 3], [-3, 0, -3], [-3, -6, -3]], "k_point": [0.23, -0.23, -0.25]}, "large": {"atoms": 512, "nearest_image_Å": 14.4}}}, "run_times": ["search of many r²SCAN relaxations, four at a time, in the small cell, 9 runs (96 atoms): 329 to 799 s each on 16 vCPUs (AMD EPYC).", "r²SCAN relaxation, in the main cell, 32 runs: 24 to 178 s each on 8 vCPUs (AMD EPYC).", "HSE06 band edges, in the primitive cell (2 atoms): 5 s on 32 vCPUs (AMD EPYC).", "r²SCAN band edges, in the primitive cell, 2 runs (2 atoms): 6 to 28 s each on 32 vCPUs (AMD EPYC).", "HSE06 relaxation, in the main cell, 7 runs: 4 to 10 s each on one H100.", "r²SCAN relaxation, in the large cell, 3 runs: 4 to 5 s each on one H100.", "PBE0 relaxation, in the main cell, 3 runs: 4 s each on one H100.", "PBE0 band edges, in the primitive cell (2 atoms): 5 s on 32 vCPUs (AMD EPYC)."]}